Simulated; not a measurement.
{"material": "amorphous Hf₇₀Al₁₆Si₈Ba₆ oxide", "family": "amorphous high-κ oxides", "design": {"base": "Hf", "second": "Si", "second_percent": 8, "third": "Al", "third_percent": 16, "fourth": "Ba", "fourth_percent": 6, "nitrogen": 0}, "nominal_atomic_percent": {"Al": 5.59, "Ba": 2.1, "Hf": 24.48, "O": 65.03, "Si": 2.8}, "method": "One cell of this glass, which learned potentials quenched from the melt and DFT then relaxed. One cell's values scatter about the glass's. Springs kept the hot anions from pairing. So fast a quench leaves more disorder than a real glass has, and the composition may really crystallise or unmix. VASP then calculated the cells in r²SCAN+rVV10 at one k-point, without spin. A cell counts as relaxed if no force is over 0.15 eV/Å. A learned potential proposes how the ions follow a strain or a field, and directions in which it slides are pinned. That can leave one cell's modulus a fifth too high. The moduli are Voigt's averages, an upper bound. Neighbours are counted within 1.32 times the cation's usual distance to its three nearest anions, and their means are over the cations. The mean bond length averages each kind of bond's median. The formation energy is from the elements' crystals and molecules, whose runs had their own cutoff and k-meshes, with no correction. The electrons' responses are plain r²SCAN's. The spectrum is of independent electrons on a finer mesh, with the empty bands raised by HSE06's shift. Tauc's line is fitted where α is 30,000 to 200,000 per cm, and no gap is given where it ends well below the cells' lowest transitions. The index is at 633 nm, from ε∞ in a finite field, with that spectrum's dispersion.", "check_against_measurements": {"summary": "Against measurements on dense films and bulk glasses of oxides and oxynitrides, this method's mean error, and its root-mean-square error in a change, were: density 1% low and 5% (45 cases); Young's modulus 18% low and 21% (29 cases); index 1% high and 3% (34 cases); dielectric constant κ 3% low and 37% (76 cases); Tauc gap 13% low and 23% (31 cases, and 1 with no value). Over amorphous materials of all sorts, they were 1% high and 2% for 50 bond lengths, and 1% high and 13% for 53 coordination numbers. No formation energy or thermal conductivity was compared.", "properties": {"density": {"bar": "met", "least_change_taken_as_resolved": "12%"}, "Young's modulus": {"bar": "missed, with an error in a change of 21% (23% among films), against a bar of 11% and 64% for predicting no change", "least_change_taken_as_resolved": "26%"}, "refractive index": {"bar": "missed, with an error in a change of 4.1% among films, against a bar of 3.5% and 19% for predicting no change", "least_change_taken_as_resolved": "7%"}, "dielectric constant κ": {"bar": "missed, with an error in a change of 37% (45% among films), against a bar of 15% and 90% for predicting no change", "least_change_taken_as_resolved": "57%"}, "Tauc gap": {"bar": "missed, with an error in a change of 23%, against a bar of 9% and 39% for predicting no change", "least_change_taken_as_resolved": "26%"}, "mean bond length": {"bar": "missed, with an error in a change of 2.7% among films, against a bar of 2% and 22% for predicting no change", "least_change_taken_as_resolved": "4%"}, "mean coordination number": {"bar": "missed, with an error in a change of 13% (15% among films), against a bar of 10% and 69% for predicting no change", "least_change_taken_as_resolved": "17%"}}}, "atoms_in_the_cell": {"Al": 6, "Ba": 2, "Hf": 25, "O": 65, "Si": 2}, "density_g_per_cm3": 7.836, "youngs_modulus_gpa": 119.08, "mean_coordination": 6.0, "mean_bond_length_angstrom": 2.105, "formation_energy_ev_per_atom": -3.567, "static_dielectric_constant": 14.989, "refractive_index": 1.97, "tauc_gap_ev": 5.549, "bulk_modulus_gpa": 100.355, "shear_modulus_gpa": 45.721, "electronic_dielectric_constant": 3.78, "hse06_gap_between_levels_at_gamma_ev": 5.143, "failures": [], "structure_from_the_learned_potential": {"cubic_cell_side_angstrom": 10.883, "positions_angstrom": {"Al": [[8.193, 5.67, 5.155], [9.813, 5.878, 7.799], [1.796, 5.62, 7.971], [10.497, 4.71, 3.161], [4.082, 1.749, 3.445], [1.989, 8.996, 5.639]], "Ba": [[0.418, 0.294, 8.231], [2.07, 3.552, 1.257]], "Hf": [[2.506, 5.722, 4.55], [9.191, 2.513, 5.308], [3.316, 2.616, 8.93], [9.572, 8.898, 5.597], [6.978, 4.623, 7.88], [0.578, 0.326, 3.073], [7.341, 0.493, 3.494], [8.958, 10.171, 0.26], [7.072, 7.745, 3.798], [1.215, 8.171, 2.682], [4.224, 9.416, 3.253], [5.75, 3.544, 0.643], [4.327, 5.752, 9.323], [5.845, 9.159, 0.181], [5.012, 7.361, 6.461], [7.951, 8.304, 8.429], [4.671, 10.212, 7.789], [5.387, 4.4, 4.134], [2.738, 10.493, 0.071], [9.109, 2.36, 0.929], [0.45, 7.811, 10.252], [7.91, 0.77, 8.212], [5.504, 2.284, 6.592], [4.353, 6.492, 1.54], [7.682, 5.886, 0.082]], "O": [[6.132, 5.475, 1.436], [6.176, 4.84, 9.844], [8.093, 7.077, 1.96], [5.642, 8.074, 2.131], [8.605, 9.891, 7.219], [4.503, 7.401, 10.595], [6.396, 4.067, 5.936], [2.384, 1.476, 2.943], [10.652, 6.479, 2.712], [8.39, 5.932, 8.928], [3.486, 9.065, 6.625], [9.007, 7.212, 4.56], [7.13, 7.728, 10.317], [5.305, 8.512, 4.656], [10.225, 8.605, 1.261], [0.506, 6.677, 8.634], [2.166, 1.345, 10.245], [6.237, 0.401, 7.081], [0.496, 9.508, 6.348], [2.468, 9.882, 4.175], [7.946, 9.591, 4.29], [5.764, 6.211, 7.923], [5.236, 0.349, 3.591], [7.889, 3.787, 0.298], [2.037, 4.746, 6.307], [9.194, 4.353, 4.262], [0.126, 4.527, 7.688], [3.919, 1.202, 7.567], [3.779, 5.128, 3.023], [1.276, 4.567, 3.589], [9.648, 1.116, 3.958], [10.375, 3.608, 1.782], [4.715, 3.696, 7.908], [3.254, 6.662, 7.823], [4.318, 10.09, 1.324], [9.762, 6.314, 0.23], [7.598, 1.777, 1.977], [7.229, 1.791, 4.978], [8.689, 4.894, 6.693], [1.604, 9.958, 1.716], [3.171, 7.627, 2.887], [1.61, 7.196, 0.865], [1.598, 9.37, 9.797], [4.022, 4.848, 0.347], [2.543, 4.557, 9.205], [4.422, 10.084, 9.746], [4.668, 2.337, 10.442], [6.92, 5.61, 3.839], [1.657, 2.449, 7.677], [6.01, 8.713, 7.753], [5.045, 2.948, 2.492], [4.345, 2.665, 4.945], [6.939, 7.022, 5.809], [10.785, 9.444, 3.764], [7.359, 10.004, 1.42], [10.231, 0.558, 1.419], [9.636, 8.941, 9.651], [7.3, 10.145, 9.659], [7.053, 2.598, 8.137], [0.299, 2.814, 5.469], [9.388, 7.505, 7.135], [9.057, 1.113, 10.075], [1.537, 7.437, 4.85], [4.394, 5.789, 5.316], [9.319, 1.612, 7.084]], "Si": [[0.978, 3.518, 6.711], [9.64, 7.125, 1.634]]}}, "structure_relaxed_by_dft": {"cubic_cell_side_angstrom": 10.831, "positions_angstrom": {"Al": [[8.191, 5.727, 5.184], [9.815, 5.816, 7.765], [1.815, 5.56, 7.927], [10.473, 4.696, 3.143], [4.051, 1.717, 3.45], [1.953, 8.961, 5.619]], "Ba": [[0.381, 0.345, 8.216], [2.119, 3.54, 1.277]], "Hf": [[2.531, 5.737, 4.504], [9.044, 2.59, 5.29], [3.305, 2.599, 8.916], [9.526, 8.883, 5.571], [6.968, 4.564, 7.888], [0.511, 0.383, 3.049], [7.333, 0.542, 3.38], [8.87, 10.085, 0.228], [7.062, 7.756, 3.785], [1.212, 8.178, 2.683], [4.226, 9.337, 3.256], [5.883, 3.375, 0.678], [4.338, 5.674, 9.313], [5.781, 9.113, 0.136], [4.989, 7.3, 6.474], [7.868, 8.132, 8.303], [4.614, 10.16, 7.739], [5.406, 4.344, 4.118], [2.694, 10.458, 0.087], [9.099, 2.343, 0.862], [0.417, 7.786, 10.176], [7.834, 0.703, 8.155], [5.47, 2.271, 6.569], [4.428, 6.402, 1.573], [7.663, 5.851, 0.094]], "O": [[6.192, 5.3, 1.505], [6.164, 4.782, 9.846], [8.048, 7.033, 1.954], [5.649, 8.025, 2.147], [8.522, 9.782, 7.18], [4.534, 7.35, 10.576], [6.373, 4.057, 5.954], [2.349, 1.464, 2.958], [10.628, 6.466, 2.7], [8.378, 5.919, 8.868], [3.446, 9.006, 6.592], [8.987, 7.227, 4.497], [7.125, 7.695, 10.264], [5.284, 8.416, 4.67], [10.137, 8.595, 1.261], [0.537, 6.613, 8.593], [2.134, 1.382, 10.23], [6.186, 0.375, 6.979], [0.486, 9.541, 6.321], [2.452, 9.782, 4.126], [7.89, 9.619, 4.264], [5.806, 6.198, 7.952], [5.209, 0.32, 3.567], [8.005, 3.788, 0.115], [2.019, 4.736, 6.249], [9.133, 4.412, 4.219], [0.141, 4.45, 7.665], [3.91, 1.213, 7.553], [3.812, 5.072, 3.027], [1.303, 4.562, 3.572], [9.453, 1.208, 3.841], [10.345, 3.559, 1.791], [4.709, 3.718, 7.925], [3.279, 6.598, 7.789], [4.258, 9.98, 1.323], [9.733, 6.291, 0.229], [7.412, 1.911, 1.789], [7.111, 1.873, 4.862], [8.679, 4.805, 6.658], [1.531, 9.97, 1.71], [3.156, 7.516, 2.896], [1.583, 7.251, 0.856], [1.545, 9.373, 9.737], [4.044, 4.822, 0.366], [2.525, 4.511, 9.189], [4.347, 10.041, 9.695], [4.697, 2.285, 10.405], [6.855, 5.684, 3.933], [1.693, 2.417, 7.579], [5.927, 8.677, 7.777], [5.0, 2.898, 2.49], [4.306, 2.654, 4.94], [7.015, 7.087, 5.939], [10.7, 9.465, 3.757], [7.288, 10.019, 1.448], [10.109, 0.533, 1.393], [9.539, 8.849, 9.568], [7.2, 10.109, 9.633], [7.001, 2.54, 8.114], [0.242, 2.79, 5.4], [9.434, 7.422, 7.057], [9.027, 1.072, 9.971], [1.488, 7.415, 4.847], [4.398, 5.737, 5.321], [9.211, 1.569, 6.987]], "Si": [[0.979, 3.481, 6.628], [9.599, 7.103, 1.636]]}}, "run_times": ["melt and quench on the learned potential PET-MAD-S 1.6 (with VASP's single points, to correct its pressure), 6 runs (97 to 103 atoms): 7,712 to 9,700 s each on 4 vCPUs (AMD EPYC).", "r²SCAN+rVV10 relaxation in VASP, 6 runs (97 to 103 atoms): 252 to 819 s each on 16 vCPUs (AMD EPYC, Intel Xeon).", "r²SCAN response to a field in VASP, 4 runs (100 to 103 atoms): 930 to 2,330 s each on 16 vCPUs (AMD EPYC, Intel Xeon).", "r²SCAN+rVV10 force constants in VASP, 4 runs (100 to 103 atoms): 620 to 1,050 s each on 16 vCPUs (AMD EPYC, Intel Xeon).", "r²SCAN+rVV10 elastic constants in VASP, 6 runs (97 to 103 atoms): 810 to 1,367 s each on 16 vCPUs (AMD EPYC, Intel Xeon).", "HSE06 levels in VASP, 4 runs (100 to 103 atoms): 206 to 249 s each on 16 vCPUs (Intel Xeon).", "r²SCAN optical spectrum in VASP, 4 runs (100 to 103 atoms): 601 to 921 s each on 16 vCPUs (Intel Xeon)."]}